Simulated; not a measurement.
{"formula": "Cs2RbBr3", "space_group": "Immm", "property": "effective masses", "method": {"name": "r²SCAN+rVV10 without spin–orbit coupling or phonons, as the bare bands' conductivity masses, averaged over each edge's carriers at 300 K", "program": "The DFT code and BoltzTraP2 26.3.1", "known_error": "We have no test on bands as narrow as its holes', whose masses depend strongly on the functional, and whose real carriers often hop as small polarons, while in our tests the electrons' masses of 12 semiconductors were 8% off HSE06's."}, "notes": ["A carrier's mass is the harmonic mean over directions.", "The distance to the next band is the least at one k-point, among the states within 0.1 eV of the edge.", "The remaining notes are on the crystal's structure and ground state.", "The gap of a halide in r²SCAN+rVV10 is typically 25 to 35% too narrow, by our tests."], "structure": {"cell": {"a": 4.997, "b": 7.113, "c": 15.108}, "sites": [["Cs", "4i", 0, 0, 0.331], ["Rb", "2a", 0, 0, 0], ["Br", "2d", 0.5, 0, 0.5], ["Br", "4j", 0.5, 0, 0.1569]], "relaxed_in": "r²SCAN+rVV10", "starting_structure": "a calculated one from the Alexandria database"}, "values": {"electron_mass_mₑ": 0.39, "electron_masses_by_direction_mₑ": {"along a": 0.38, "along b": 0.39, "along c": 0.39}, "electron_density_of_states_mass_mₑ": 0.38, "effective_density_of_conduction_states_at_300_K_per_cm3": 5.9e+18, "conduction_bottom_at": "Γ", "distance_to_the_next_conduction_band_eV": 1.25, "hole_mass_mₑ": 3.7, "hole_masses_by_direction_mₑ": {"along b": 2.4, "along c": 4.9, "along a": 5.0}, "hole_density_of_states_mass_mₑ": 12, "effective_density_of_valence_states_at_300_K_per_cm3": 1.1e+21, "valence_top_at": "Γ", "distance_to_the_next_valence_band_eV": 0.0}, "ground_state": {"method": "r²SCAN+rVV10", "program": "dft", "energy_above_hull_meV_per_atom": 34, "magnetic_order": "none"}, "run_times": {"this_property": ["r²SCAN+rVV10 single point with band energies, 2 runs (6 atoms, 48 k-points): 11 s (bands at 42 k-points) and 18 s (bands at 54 k-points) on 4 vCPUs (Intel Xeon).", "r²SCAN+rVV10 single point with band energies, 4 runs (6 atoms, 48 k-points): from 10 s (bands at 250 k-points) to 13 s (bands at 218 k-points) on 16 vCPUs (Intel Xeon), summing to 46 s.", "BoltzTraP2, band interpolation and Boltzmann transport (6 atoms, 9 bands, 540 irreducible k-points): 14 s on 4 vCPUs (AMD EPYC).", "Together these used 15 vCPU-minutes."]}}